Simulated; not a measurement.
{"material": "P2₁/c MoO₂(10-1) on Fd-3m YRh₂(110)", "family": "joints between two conductors", "design": {"substrate": "YRh2", "film": "MoO2", "fit": 1}, "method": "One abrupt interface between two stoichiometric slabs in vacuum, at 0 K, with the film strained to the substrate. Indices are on the axes of each space group's standard setting. Each crystal was relaxed beforehand in r²SCAN+rVV10 in VASP. The learned potential PET-MAD ranked its faces and endings, and with D3 chose the arrangement, and but for magnetic metals and some other magnets set the film's thinning and inner displacements and each slab's far face, which DFT holds as they are. r²SCAN+rVV10 in our DFT code (PAW, 480 eV, dipole correction) relaxed up to 6 Å on each side of the interface, and the same atoms of each slab alone, for up to three pairs of endings. The values are those of the pair with the highest work of separation less the cost of its two cuts, which is the potential's less what the bare slabs gain in DFT.", "check_against_measurements": {"summary": "The works were compared with published values for 30 pairs. The 6 pairs of solid elements, whose values rest on estimated surface energies, were 0.27 J/m² off (root mean square), but the 24 of a metal on a carbide, nitride or boride, mostly measured as liquid drops and then raised by 28% (the median by which the solid metals' calculated surface energies exceed their liquids' measured surface tensions), were 1.3 J/m² too high on average, and their differences hardly beat predicting none (1.15 against 1.26 J/m²). The work functions of 41 faces, nearly all of elements, were 0.31 eV off, and 0.11 eV too low on average. Works between other compounds, and the distance, are unchecked. About a fifth of the library was added after this comparison: most of its magnets, ordered alloys and semimetals, every crystal of over 24 atoms, and those with Pr, Nd or a noble gas.", "properties": {"work of separation": {"bar": "missed, with an error in a change of 1.18 J/m², against a bar of 0.45 and 1.44 for predicting no change", "least_change_taken_as_resolved": "1.45 J/m²"}, "contact potential": {"bar": "missed, with an error in a change of 0.41 eV, against a bar of 0.30 and 0.82 for predicting no change", "least_change_taken_as_resolved": "0.45 eV"}}}, "warnings": ["MoO₂ is taken to have no magnetic order, and so has no spin here, whether or not r²SCAN would give it a moment.", "Nothing tests how far the two crystals would react in time, or whether this interface could be grown. Other faces, endings or oxygen contents can give very different values."], "caution": "Some of these results are doubtful; see the notes after them.", "substrate": {"formula": "YRh2", "space_group": "Fd-3m", "lattice_lengths_A": [7.482, 7.482, 7.482], "face": "(110)", "cells_in_the_ending": 1, "outer_planes_before_relaxing": "Y₂Rh₂, Rh₂ at 1.3 Å, Y₂Rh₂ at 2.6 Å", "on_the_relaxed_bare_face": "each element's outermost atom lies at a depth of 0.0 Å for Y and 0.1 Å for Rh", "bare_work_function_eV": 3.58}, "film": {"formula": "MoO2", "space_group": "P2_1/c", "lattice_lengths_A": [5.534, 4.865, 5.636], "face": "(10-1)", "cells_in_the_ending": 1, "outer_planes_before_relaxing": "O₂, Mo₂ at 1.1 Å, O₂ at 2.2 Å, O₂ at 2.5 Å (the cut goes through a plane of O₃, and leaves it partly filled, with O₂)", "on_the_relaxed_bare_face": "each element's outermost atom lies at a depth of 0.0 Å for O and 1.3 Å for Mo", "note": "The lattice lengths are the unstrained crystal's, and the bare levels the strained film's.", "bare_work_function_eV": 6.33}, "fit": "3 cells of MoO₂(10-1) on 2 of YRh₂(110), with [101] along [1-10], in 79.2 Å² and 150 atoms; the film is strained by +2.5% and −5.0% in the plane and +0.7% along its normal", "values": {"work_of_separation_J_per_m2": 2.71, "shortest_distance_across_A": 2.12, "contact_potential_eV": 2.76}, "standard_errors": {}, "definitions": {"work_of_separation_J_per_m2": "The energy to part the interface into two relaxed slabs, with the film still strained.", "shortest_distance_across_A": "The shortest distance between an atom of the substrate and one of the film.", "contact_potential_eV": "The film's work function less the substrate's, on the bare faces that join."}, "search": ["the learned potential PET-MAD, with D3's dispersion, relaxed 32 placings of 3 pairs of endings, and has a work of separation of 2.50 J/m² for this one", "YRh₂ ends, before relaxing and in one cell of its face, in Y₂Rh₂, Rh₂ at 1.3 Å, Y₂Rh₂ at 2.6 Å", "MoO₂ ends, before relaxing and in one cell of its face, in O₂, Mo₂ at 1.1 Å, O₂ at 2.2 Å, O₂ at 2.5 Å (the cut goes through a plane of O₃, and leaves it partly filled, with O₂)"], "other_endings": ["in the same DFT with YRh₂ ending in Rh, Y₂Rh₂ at 1.3 Å, Rh₂ at 2.6 Å (the cut goes through a plane of Rh₂, and leaves it partly filled, with Rh), which ranks 0.57 J/m² behind: contact potential +2.33 eV and work of separation 2.11 J/m², with a bare work function of 4.00 eV for YRh₂ and O–Rh nearest across (its joined cell's furthest atom, of Rh, moved 1.46 Å; less sure, for a rearranged joined cell)", "in the same DFT with YRh₂ ending in Rh₂, Y₂Rh₂ at 1.3 Å, Rh₂ at 2.6 Å, which ranks 0.62 J/m² behind: contact potential +2.14 eV and work of separation 2.08 J/m², with a bare work function of 4.20 eV for YRh₂ and O–Rh nearest across (its joined cell's furthest atom, of O, moved 0.85 Å)"], "bonding": "shortest distance across 2.12 Å (O–Rh, the film's atom first); contacts within 1.17 times their covalent radii and 0.7 Å of both atoms' shortest: O–Rh 2.5 per nm² at 2.12–2.16 Å, O–Y 12.6 per nm² at 2.18–2.33 Å, Mo–Rh 3.8 per nm² at 2.75–2.83 Å, Mo–Y 1.3 per nm² at 2.93 Å", "structure": {"cell_A": [[5.29, 0.0, 0.0], [0.0, 14.964, 0.0], [0.0, 0.0, 40.32]], "symbols": "Rh Rh Y Y Rh Rh Rh Rh Y Y Rh Rh Rh Rh Y Y Rh Rh Rh Rh Y Y Rh Rh Rh Rh Y Y Rh Rh Rh Rh Y Y Rh Rh Rh Rh Y Y Rh Rh Rh Rh Y Y Rh Rh Rh Rh Y Y Rh Rh Rh Rh Y Y Rh Rh O O Mo Mo O O O O Mo Mo O O O O Mo Mo O O O O Mo Mo O O O O Mo Mo O O O O Mo Mo O O O O Mo Mo O O O O Mo Mo O O O O Mo Mo O O O O Mo Mo O O O O Mo Mo O O O O Mo Mo O O O O Mo Mo O O O O Mo Mo O O O O Mo Mo O O", "substrate_atoms": 60, "positions_from_the_learned_potential_A": [[2.65, 3.0, 7.42], [5.29, 6.37, 7.42], [2.65, 5.74, 8.34], [0.0, 3.61, 8.34], [1.32, 0.94, 8.63], [3.96, 0.93, 8.63], [0.0, 6.51, 9.92], [2.65, 2.84, 9.92], [5.29, 1.88, 11.17], [2.65, 14.95, 11.17], [3.97, 4.68, 11.19], [1.32, 4.67, 11.19], [2.65, 2.81, 12.54], [0.0, 6.55, 12.54], [2.65, 5.61, 13.87], [0.0, 3.74, 13.87], [1.32, 0.94, 13.87], [3.97, 0.94, 13.87], [0.01, 6.56, 15.25], [2.65, 2.86, 15.17], [5.29, 1.8, 16.37], [2.64, 0.02, 16.42], [3.93, 4.73, 16.59], [1.33, 4.7, 16.59], [2.65, 2.64, 17.73], [5.29, 6.69, 17.85], [2.58, 5.83, 19.6], [5.25, 3.59, 18.86], [1.29, 0.9, 19.07], [3.93, 0.85, 19.17], [2.65, 10.48, 7.42], [5.29, 13.85, 7.42], [2.65, 13.22, 8.34], [0.0, 11.1, 8.34], [1.32, 8.42, 8.63], [3.96, 8.42, 8.63], [0.0, 14.0, 9.92], [2.65, 10.32, 9.92], [5.29, 9.37, 11.17], [2.65, 7.47, 11.17], [3.97, 12.16, 11.19], [1.32, 12.16, 11.19], [2.65, 10.29, 12.54], [0.0, 14.03, 12.54], [2.65, 13.09, 13.87], [0.0, 11.22, 13.87], [1.32, 8.42, 13.87], [3.97, 8.42, 13.87], [0.0, 13.98, 15.17], [2.64, 10.26, 15.24], [0.0, 9.4, 16.58], [2.64, 7.44, 16.58], [3.99, 12.13, 16.53], [1.3, 12.14, 16.57], [2.66, 10.23, 17.86], [5.27, 14.11, 17.75], [2.68, 13.13, 18.93], [0.05, 11.13, 19.47], [1.35, 8.58, 19.35], [3.96, 8.55, 19.29], [3.81, 3.64, 32.9], [1.22, 3.82, 32.77], [5.11, 3.54, 31.52], [2.58, 3.57, 31.45], [1.2, 2.41, 30.63], [3.86, 2.35, 30.57], [5.17, 4.94, 30.31], [2.56, 4.98, 30.22], [1.1, 1.04, 29.13], [3.98, 5.98, 29.05], [2.53, 2.05, 28.11], [5.21, 2.14, 28.0], [1.23, 4.61, 27.85], [3.91, 4.55, 27.74], [2.45, 3.5, 26.74], [0.05, 3.56, 26.62], [3.88, 2.53, 25.65], [1.28, 2.44, 25.54], [2.58, 4.95, 25.43], [5.26, 5.04, 25.33], [3.81, 1.07, 24.34], [1.4, 6.05, 24.28], [5.24, 2.07, 23.19], [2.62, 2.09, 23.1], [3.9, 4.58, 22.99], [1.3, 4.55, 22.99], [5.23, 3.57, 21.99], [2.61, 3.54, 21.9], [1.27, 4.16, 20.52], [3.92, 4.15, 20.5], [3.81, 8.63, 32.9], [1.22, 8.81, 32.77], [5.11, 8.53, 31.52], [2.58, 8.56, 31.45], [1.2, 7.4, 30.63], [3.86, 7.34, 30.57], [5.17, 9.93, 30.31], [2.56, 9.97, 30.22], [1.1, 6.03, 29.13], [3.98, 10.97, 29.05], [2.53, 7.04, 28.11], [5.21, 7.13, 28.0], [1.23, 9.6, 27.85], [3.91, 9.53, 27.74], [2.45, 8.49, 26.74], [0.05, 8.55, 26.62], [3.88, 7.51, 25.69], [1.28, 7.43, 25.58], [2.57, 9.87, 25.32], [5.26, 9.96, 25.21], [3.8, 6.09, 24.36], [1.39, 10.97, 24.16], [5.22, 7.08, 23.27], [2.64, 7.16, 23.17], [3.95, 9.62, 22.75], [1.31, 9.56, 22.62], [5.18, 8.35, 21.76], [2.74, 8.45, 21.69], [1.31, 7.16, 20.92], [3.97, 7.04, 20.83], [3.81, 13.62, 32.9], [1.22, 13.79, 32.77], [5.11, 13.52, 31.52], [2.58, 13.55, 31.45], [1.2, 12.39, 30.63], [3.86, 12.33, 30.57], [5.17, 14.92, 30.31], [2.56, 14.96, 30.22], [1.1, 11.02, 29.13], [3.98, 0.99, 29.05], [2.53, 12.02, 28.11], [5.21, 12.12, 28.0], [1.23, 14.59, 27.85], [3.91, 14.52, 27.74], [2.45, 13.48, 26.74], [0.05, 13.54, 26.62], [3.88, 12.47, 25.63], [1.28, 12.4, 25.52], [2.58, 14.89, 25.4], [5.26, 0.03, 25.3], [3.8, 11.01, 24.25], [1.39, 1.01, 24.24], [5.22, 12.06, 23.14], [2.63, 12.07, 23.05], [3.97, 14.64, 22.95], [1.3, 14.58, 22.76], [5.14, 13.49, 21.86], [2.76, 13.54, 21.86], [1.28, 12.68, 20.64], [3.95, 12.39, 20.63]], "relaxed_positions_A": [[2.65, 3.0, 7.42], [5.29, 6.37, 7.42], [2.65, 5.74, 8.34], [0.0, 3.61, 8.34], [1.32, 0.94, 8.63], [3.96, 0.93, 8.63], [0.0, 6.51, 9.92], [2.65, 2.84, 9.92], [5.29, 1.88, 11.17], [2.65, 14.95, 11.17], [3.97, 4.68, 11.19], [1.32, 4.67, 11.19], [2.65, 2.81, 12.54], [0.0, 6.55, 12.54], [2.65, 5.61, 13.87], [0.0, 3.74, 13.87], [1.32, 0.94, 13.87], [3.97, 0.94, 13.87], [0.0, 6.54, 15.21], [2.65, 2.83, 15.19], [5.29, 1.81, 16.38], [2.65, 0.03, 16.43], [3.96, 4.7, 16.59], [1.35, 4.7, 16.61], [2.64, 2.61, 17.75], [5.31, 6.69, 17.82], [2.56, 5.84, 19.59], [5.24, 3.51, 18.89], [1.25, 0.9, 19.09], [3.9, 0.79, 19.19], [2.65, 10.48, 7.42], [5.29, 13.85, 7.42], [2.65, 13.22, 8.34], [0.0, 11.1, 8.34], [1.32, 8.42, 8.63], [3.96, 8.42, 8.63], [0.0, 14.0, 9.92], [2.65, 10.32, 9.92], [5.29, 9.37, 11.17], [2.65, 7.47, 11.17], [3.97, 12.16, 11.19], [1.32, 12.16, 11.19], [2.65, 10.29, 12.54], [0.0, 14.03, 12.54], [2.65, 13.09, 13.87], [0.0, 11.22, 13.87], [1.32, 8.42, 13.87], [3.97, 8.42, 13.87], [0.01, 14.03, 15.18], [2.64, 10.27, 15.21], [0.01, 9.39, 16.59], [2.65, 7.45, 16.56], [3.99, 12.15, 16.52], [1.31, 12.16, 16.55], [2.66, 10.26, 17.79], [5.27, 14.11, 17.75], [2.67, 13.14, 18.93], [0.05, 11.14, 19.44], [1.37, 8.59, 19.28], [3.96, 8.53, 19.21], [3.79, 3.65, 32.87], [1.2, 3.82, 32.74], [5.09, 3.55, 31.49], [2.56, 3.58, 31.42], [1.18, 2.42, 30.6], [3.84, 2.36, 30.53], [5.15, 4.95, 30.28], [2.54, 4.99, 30.19], [1.08, 1.05, 29.1], [3.96, 5.99, 29.01], [2.51, 2.05, 28.08], [5.19, 2.14, 27.97], [1.21, 4.61, 27.81], [3.89, 4.55, 27.71], [2.43, 3.51, 26.71], [0.03, 3.57, 26.59], [3.86, 2.54, 25.62], [1.26, 2.45, 25.51], [2.57, 4.97, 25.43], [5.25, 5.05, 25.3], [3.8, 1.07, 24.29], [1.4, 6.05, 24.25], [5.23, 2.04, 23.13], [2.61, 2.07, 23.05], [3.87, 4.52, 23.03], [1.31, 4.49, 23.03], [5.23, 3.58, 21.97], [2.6, 3.54, 21.88], [1.27, 4.2, 20.54], [3.9, 4.18, 20.52], [3.79, 8.64, 32.87], [1.2, 8.81, 32.74], [5.09, 8.54, 31.49], [2.56, 8.57, 31.42], [1.18, 7.41, 30.6], [3.84, 7.35, 30.53], [5.15, 9.93, 30.28], [2.54, 9.98, 30.19], [1.08, 6.04, 29.1], [3.96, 10.97, 29.01], [2.51, 7.04, 28.08], [5.19, 7.13, 27.97], [1.21, 9.6, 27.81], [3.89, 9.54, 27.71], [2.43, 8.49, 26.71], [0.03, 8.56, 26.59], [3.86, 7.51, 25.65], [1.26, 7.44, 25.53], [2.56, 9.89, 25.31], [5.25, 9.97, 25.18], [3.79, 6.08, 24.33], [1.39, 10.98, 24.12], [5.22, 7.03, 23.22], [2.62, 7.14, 23.13], [3.95, 9.64, 22.74], [1.31, 9.57, 22.63], [5.16, 8.34, 21.76], [2.76, 8.46, 21.69], [1.31, 7.2, 20.89], [3.97, 7.05, 20.78], [3.79, 13.62, 32.87], [1.2, 13.8, 32.74], [5.09, 13.52, 31.49], [2.56, 13.56, 31.42], [1.18, 12.39, 30.6], [3.84, 12.33, 30.53], [5.15, 14.92, 30.28], [2.54, 14.96, 30.19], [1.08, 11.02, 29.1], [3.96, 1.0, 29.01], [2.51, 12.03, 28.08], [5.19, 12.12, 27.97], [1.21, 14.59, 27.81], [3.89, 14.53, 27.71], [2.43, 13.48, 26.71], [0.03, 13.54, 26.59], [3.86, 12.48, 25.61], [1.26, 12.4, 25.5], [2.57, 14.9, 25.37], [5.26, 0.04, 25.27], [3.81, 11.02, 24.22], [1.38, 1.0, 24.18], [5.21, 12.07, 23.13], [2.62, 12.1, 23.04], [3.95, 14.63, 22.93], [1.31, 14.58, 22.74], [5.13, 13.49, 21.82], [2.77, 13.54, 21.83], [1.28, 12.65, 20.64], [3.94, 12.34, 20.6]], "largest_force_eV_per_A": 0.058}, "notes_on_the_results": {"warnings": ["The joined cell has rearranged, moving an atom of O in MoO₂ by 1.7 Å, and another search could end elsewhere."]}, "run_times": ["structure search with the learned potential PET-MAD and D3 (150 atoms): 443 s on 16 vCPUs (AMD EPYC).", "r²SCAN+rVV10 relaxation of a slab in our DFT code, 7 runs (60 to 150 atoms): 71 to 1,372 s each on 16 vCPUs (AMD EPYC, Intel Xeon).", "r²SCAN+rVV10 single point of a slab in our DFT code, 7 runs (60 to 150 atoms): 42 to 298 s each on 16 vCPUs (AMD EPYC, Intel Xeon)."]}